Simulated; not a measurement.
{"formula": "Ru", "space_group": "P6_3/mmc", "property": "sound speeds, the Debye temperature, and rough estimates of the thermal conductivity", "method": {"name": "Christoffel's equation for sound, starting from the crystal as relaxed in vdW-DF-cx", "program": "VASP 6.6.1", "run_in": "vdW-DF-cx", "by_quantity": ["Debye temperature, longitudinal speed of sound, transverse speed of sound: vdW-DF-cx, from the elastic constants"], "in_general": "The elastic constants, from strained cells in the ground state's own method, give the speeds and the Debye temperature. Cahill's model gives the conductivity of a glass, and Slack's formula a rough one for the crystal, with no scattering calculated and the anharmonicity guessed from Poisson's ratio. In our test on 51 measured crystals, with r²SCAN's elastic constants, Slack's was typically off by a factor of 2.6, either way. The ground state's own program gives the stresses. Our own scripts fit the elastic constants to them, and apply the published formulas."}, "structure": {"cell": {"a": 2.696, "c": 4.255}, "sites": [["Ru", "2c", "1/3", "2/3", 0.25]], "relaxed_in": "vdW-DF-cx", "starting_structure": "a measured one from the Crystallography Open Database"}, "values": {"longitudinal_sound_speed_of_a_polycrystal_in_km/s": 7.08, "shear_sound_speed_of_a_polycrystal_in_km/s": 4.12, "Debye_mean_of_the_sound_speeds_in_km/s": 4.57, "highest_sound_speed_in_any_direction_in_km/s": 7.48, "lowest_sound_speed_in_any_direction_in_km/s": 4.02, "acoustic_impedance_of_a_polycrystal_in_MRayl": 88.7, "Debye_temperature_from_the_elastic_constants_in_K": 573, "least_lattice_thermal_conductivity_at_300_K_by_Cahill's_model_in_W/(m_K)": 1.22, "lattice_thermal_conductivity_at_300_K_by_Slack's_formula_in_W/(m_K)": null}, "notes_on_the_results": {"notes": ["Sound, from the elastic constants by VASP's vdW-DF-cx: in a polycrystal 7.08 km/s lengthwise and 4.12 in shear, from a bulk modulus of 344 GPa, a shear modulus of 213 GPa and a density of 12.53 g/cm³. Its acoustic impedance is 88.7 MRayl.", "The three waves' speeds in km/s are 7.04, 4.08 and 4.02 along a; 7.48, 4.02 and 4.02 along c. Over all directions they range from 4.02 to 7.48.", "Debye temperature: 573 K, from a mean speed of 4.57 km/s, which is over the single crystal's directions and weights the slowest waves most.", "Cahill's model gives 1.22 W/(m K) at 300 K for the conductivity that its lattice would have as a glass, which is roughly the least that it could have.", "In vdW-DF-cx it is a metal, whose electrons carry and scatter heat, so Slack's estimate is left out."]}, "run_times": {"this_calculation": ["The learned potential PET-OMat, finite-difference Hessian to precondition DFT's relaxation, 4 runs (2 atoms): 1 to 11 s each on 4 vCPUs (AMD EPYC), summing to 24 s.", "VASP, vdW-DF-cx relaxation in a fixed cell for the elastic constants, 4 runs (2 atoms, 17,100 k-points): from 63 s (1 step) to 12 min (2 steps) on 16 vCPUs, summing to 25 min.", "Together these used 6.6 vCPU-hours."]}}